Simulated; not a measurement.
{"formula": "V2O5", "space_group": "C2/m", "property": "lattice thermal conductivity", "of": {"temperature_K": 600}, "method": {"name": "the phonons' Boltzmann equation with three-phonon, four-phonon and isotope scattering, and wave-like tunnelling between branches, on forces from r²SCAN", "program": "The DFT code, phono3py 4.13 and FourPhonon 1.3, with our own scripts for the force constants", "known_error": "In our test of r²SCAN near 300 K on 7 crystals with such strongly damped phonons, it was typically a factor of 1.4 from the measured value, and mostly too low."}, "notes": ["The conductivity is a mean over directions, for the perfect lattice as it is at 0 K, whether or not that survives to this temperature.", "The force constants were fitted to the forces in 70 randomly displaced supercells, with Born charges found by perturbation theory with r²SCAN.", "The strongest bonds set the cubic forces' share, which says little of a loosely held atom.", "The carriers' medians are weighted by the heat that each mode carries, and that of the free path needn't be the product of the other two. These medians follow whichever modes still carry the heat, so more scattering can raise them.", "The carriers' speed along a direction is only its part that way, and the figures that name no direction are of the mean.", "Branches are counted from the lowest at each wavevector.", "The phonons' mesh has 330 wavevectors, and a listed mode's share of the heat is that of all its equivalent wavevectors together. The modes nearest Γ also stand for the longer waves that the mesh misses, so their shares, and those of the lowest frequencies, depend on the mesh. The four-phonon rates are sampled at random, so the lifetime and share of a mode that is scattered mostly that way can be far off.", "Tunnelling between branches is in the conductivity, and is left out of the shares of the heat and of the medians.", "An element's sites are numbered in the order in which the structure lists them.", "Wavevectors q are in the reciprocal axes of the conventional cell.", "The remaining notes are on the crystal's structure and ground state.", "The gap in r²SCAN is typically 20 to 30% too narrow, by our tests."], "caution": "Some of these results are doubtful; see the notes after them.", "structure": {"cell": {"a": 15.451, "b": 3.565, "c": 10.154, "beta": 110.54}, "sites": [["V", "4i", 0.1171, 0, 0.1145], ["V", "4i", 0.2907, 0, 0.414], ["V", "4i", 0.3398, 0, 0.1114], ["O", "2a", 0, 0, 0], ["O", "4i", 0.1123, 0, 0.2672], ["O", "4i", 0.1825, 0, 0.9438], ["O", "4i", 0.2439, 0, 0.5744], ["O", "4i", 0.2672, 0, 0.2235], ["O", "4i", 0.3637, 0, 0.9258], ["O", "4i", 0.3978, 0, 0.4792], ["O", "4i", 0.4404, 0, 0.2202]], "relaxed_in": "r²SCAN", "starting_structure": "a calculated one from the Materials Project"}, "values": {"conductivity_W_per_m_K": 2.7, "conductivity_by_axis_W_per_m_K": {"a": 1.8, "b": 4.2, "c": 2.4}, "principal_conductivities_W_per_m_K": [1.5, 2.4, 4.2], "isotopically_pure_conductivity_W_per_m_K": 2.7, "conductivity_in_100_nm_grains_W_per_m_K": 2.3, "conductivity_by_axis_within_one_100_nm_grain_W_per_m_K": {"a": 1.4, "b": 3.9, "c": 1.7}, "frequency_below_which_heat_is_carried_in_100_nm_grains_cm-1": {"50%": 84, "90%": 451}, "percent_of_heat_by_the_lowest_three_branches_in_100_nm_grains": 51, "lattice_thermal_diffusivity_mm2_per_s": 0.92, "isochoric_heat_capacity_MJ_per_m3_K": 2.98, "heat_carriers": {"median_free_path_nm": 9.6, "median_speed_km_per_s": 3.1, "median_lifetime_ps": 2.7, "percent_of_heat_capacity_that_carries_half_the_heat": 0.8}, "heat_carriers_along_the_best_direction": {"median_speed_km_per_s": 2.8, "median_lifetime_ps": 1.4, "percent_of_heat_capacity_that_carries_half_the_heat": 2.0}, "heat_carriers_along_the_worst_direction": {"median_speed_km_per_s": 2.3, "median_lifetime_ps": 6.6, "percent_of_heat_capacity_that_carries_half_the_heat": 0.15}, "frequency_below_which_heat_is_carried_cm-1": {"50%": 71, "90%": 403}, "percent_of_heat_by_frequency_cm-1": {"0 to 100": 65, "100 to 200": 12, "200 to 300": 2, "300 to 400": 10, "400 to 500": 3, "500 to 600": 1, "600 to 700": 2, "over 700": 4}, "percent_of_heat_by_branch": {"1": 13, "2": 28, "3": 19, "4": 5, "5": 4, "6": 1, "7 to 63": 30}, "modes_that_carry_the_most_heat": [{"branch": 3, "at": "q = (0, 0, 1/5)", "equivalent_wavevectors": 2, "frequency_cm-1": 40, "speed_km_per_s": 5.6, "lifetime_ps": 20, "percent_of_heat": 4.9}, {"branch": 2, "at": "q = (0, 0, 1/5)", "equivalent_wavevectors": 2, "frequency_cm-1": 24, "speed_km_per_s": 3.3, "lifetime_ps": 50, "percent_of_heat": 4.3}, {"branch": 2, "at": "q = (1/3, 0, −1/5)", "equivalent_wavevectors": 2, "frequency_cm-1": 30, "speed_km_per_s": 3.5, "lifetime_ps": 36, "percent_of_heat": 3.7}, {"branch": 2, "at": "q = (0, 1/11, 0)", "equivalent_wavevectors": 2, "frequency_cm-1": 33, "speed_km_per_s": 3.7, "lifetime_ps": 23, "percent_of_heat": 3.5}, {"branch": 3, "at": "q = (1/3, 0, −1/5)", "equivalent_wavevectors": 2, "frequency_cm-1": 45, "speed_km_per_s": 5.5, "lifetime_ps": 12, "percent_of_heat": 3.1}, {"branch": 2, "at": "q = (1/3, 0, 0)", "equivalent_wavevectors": 2, "frequency_cm-1": 23, "speed_km_per_s": 2.7, "lifetime_ps": 47, "percent_of_heat": 2.9}, {"branch": 3, "at": "q = (0, 1/11, 0)", "equivalent_wavevectors": 2, "frequency_cm-1": 71, "speed_km_per_s": 7.6, "lifetime_ps": 2.7, "percent_of_heat": 1.7}, {"branch": 3, "at": "q = (1/3, 1/11, 0)", "equivalent_wavevectors": 4, "frequency_cm-1": 73, "speed_km_per_s": 6.2, "lifetime_ps": 2.5, "percent_of_heat": 1.5}], "heat_capacity_weighted_anharmonic_linewidth_percent_of_frequency": 6.2, "cubic_forces_at_classical_thermal_displacements_percent_of_harmonic": 21, "four_phonon_percent_of_heat_carrying_phonons_scattering": 23, "tunnelling_percent_of_conductivity": 29}, "ground_state": {"method": "r²SCAN", "program": "dft", "energy_above_hull_meV_per_atom": 35, "magnetic_order": "none"}, "notes_on_the_results": {"notes": ["The direction of the lowest principal value lies 12° from the normal to b and c.", "The conductivity would be 29% higher without four-phonon scattering, and unchanged in the relaxation-time approximation.", "Our own correction for the longest sound waves, which phono3py's mesh samples poorly, gives 11% of the conductivity.", "The grains' walls are taken to scatter every phonon. The conductivity in grains includes 0.79 W/(m K) of tunnelling, which was calculated again with the walls' scattering added to the modes' widths. The values by axis within one grain include tunnelling.", "Tunnelling isn't calculated again for the mean values without four-phonon scattering and with one isotope of each element, but is held at 0.79 W/(m K).", "By the fitted force constants, the lowest optical mode at Γ is 80 cm⁻¹, moving the atoms mostly along b, with 63% of its kinetic energy on V (40% on V2 and 18% on V3) and 37% on O (17% on O7); and the lowest mode of the waves that double the cell, at q = (0, 0, 1/2), is 33 cm⁻¹, moving the atoms mostly along a, with 55% of its kinetic energy on V (27% on V3 and 24% on V1) and 45% on O. Under 40 cm⁻¹ the fit can be off by tens of cm⁻¹, and can hide a weak instability. A mode can be low because its atoms are heavy, so these shares needn't show which atom is held most loosely.", "At 600 K its phonons are strongly damped. Heat then also shifts their frequencies, which is left out, and can change the value by a third or more.", "A separate calculation of its harmonic spectrum, by frozen waves, found no imaginary mode at its own wavevectors.", "The remaining notes are on the crystal's structure and ground state.", "The crystal lies 35 meV per atom above another structure of this formula, one from our own calculations in space group P4/n.", "Another structure of this formula, a measured one (COD 2020756) in space group Pmmn, lies 23 meV per atom below the crystal."]}, "run_times": {"this_property": ["Drawing of randomly displaced supercells: 3 s on 4 vCPUs (AMD EPYC).", "r²SCAN single point, 74 runs: from 9 s (105 atoms, 4 k-points) to 52 s (105 atoms, 18 k-points) on 16 vCPUs, summing to 26 min.", "r²SCAN DFPT permittivity and Born charges with their ground state (21 atoms, 60 k-points, further k-points of its own for the field's response): 35 s on 16 vCPUs (AMD EPYC).", "phono3py and FourPhonon, phonon Boltzmann transport with three-phonon scattering and randomly sampled four-phonon processes, after a fit of force constants to given forces (21 atoms, 330 three-phonon q-points): 9.6 min on 16 vCPUs (AMD EPYC).", "Together these used 9.7 vCPU-hours."]}}